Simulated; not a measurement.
{"formula": "CuPO3F", "space_group": "P-1", "property": "surface energy and band edges", "of": {"face": "(0 1 0)", "termination": "half a plane of O, with CuO at 0.31 Å, F at 0.43 Å, P at 0.84 Å, O at 2.13 Å, half a plane of O at 2.32 Å and F at 3.33 Å beneath it as cut"}, "method": {"name": "r²SCAN on a slab, with HSE06 for the band edges that are marked so", "program": "dft", "known_error": "Magnets with a gap are untested, and on ten faces of other crystals ionisation energies were on average 0.8 eV too low in r²SCAN and 0.4 eV off in HSE06, and up to 1.7 and 1.1 too low."}, "notes": ["The slab was started in the crystal's magnetic order, and no other was tried at the face.", "The band edges are the crystal's own, and leave out the face's states in the gap.", "The moments are sizes, for each element's outermost atoms, however deep those lie. Each is within a sphere whose radius is about 0.4 of its atom's shortest bond, so a change in that bond at the face changes the value by that alone.", "The cut isn't flat, but goes round some atoms.", "The cut breaks 10.2 Cu–O (2.02 to 2.45 Å) bonds per nm², for the two new faces together.", "The slab's atoms weren't shaken in DFT, so any distortion that orders the orbitals at the face may have been missed. In our tests with a U on six faces whose ions have a choice of orbitals, shaking lowered two surface energies, by 12 and 23%.", "The slab is bare and stoichiometric. A learned potential (PET-OMat) chose its cut and starting positions, from which r²SCAN relaxed it, with its middle held. A reconstruction may have been missed.", "The remaining notes are on the crystal's structure and ground state.", "r²SCAN can choose the wrong magnetic order, or give one to a crystal that really has none."], "caution": "Some of these results are doubtful; see the notes after them.", "values": {"surface_energy_J_per_m2": 0.29, "ionisation_energy_eV": 7.29, "electron_affinity_eV": 5.86, "ionisation_energy_hse06_eV": 8.46, "electron_affinity_hse06_eV": 4.53, "gap_at_face_eV": 1.33, "filled_surface_states_above_valence_top_eV": 0.1, "tensile_surface_stress_averaged_over_directions_N_per_m": 0.6, "outer_atoms_move_out_from_slab_middle_A": {"O": -0.08}, "moment_within_spheres_of_topmost_atoms_μB": {"Cu": 0.64}, "their_moment_within_spheres_in_the_crystal_μB": {"Cu": 0.72}}, "structure": {"cell": {"a": 6.141, "b": 9.311, "c": 9.939, "alpha": 62.41, "beta": 73.97, "gamma": 73.97}, "sites": [["Cu", "2i", 0.0047, 0.391, 0.189], ["Cu", "2i", 0.2164, 0.9137, 0.7206], ["Cu", "2i", 0.4384, 0.8418, 0.9895], ["P", "2i", 0.0767, 0.2151, 0.948], ["P", "2i", 0.2729, 0.0269, 0.358], ["P", "2i", 0.45, 0.4601, 0.2367], ["O", "2i", 0.0729, 0.1432, 0.2734], ["O", "2i", 0.0709, 0.3808, 0.9391], ["O", "2i", 0.1366, 0.8606, 0.9453], ["O", "2i", 0.2621, 0.0383, 0.5045], ["O", "2i", 0.2969, 0.0967, 0.9942], ["O", "2i", 0.3076, 0.6428, 0.7604], ["O", "2i", 0.3152, 0.3988, 0.1729], ["O", "2i", 0.4359, 0.6431, 0.1722], ["O", "2i", 0.4956, 0.9501, 0.7511], ["F", "2i", 0.0635, 0.2327, 0.7877], ["F", "2i", 0.2387, 0.8536, 0.3931], ["F", "2i", 0.3401, 0.4104, 0.4103]], "relaxed_in": "r²SCAN", "starting_structure": "a calculated one from the Materials Cloud three-dimensional crystals database, as copied in the data set Massive Atomic Diversity", "slab": {"atoms": 216, "thickness_A": 24.4, "surface_cell": {"a": 10.14, "b": 12.28, "gamma": 109.6}}}, "ground_state": {"method": "r²SCAN", "program": "dft", "energy_above_hull_meV_per_atom": 0, "magnetic_order": "antiferromagnetic"}, "notes_on_the_results": {"notes": ["Relaxing moves F atoms by up to 1.1 Å, so the values are of a face that has rearranged, and may no longer end as it was cut.", "The remaining notes are on the crystal's structure and ground state.", "Without a U, the gap in r²SCAN of a compound with moments on an open d shell can be several times too narrow."]}, "run_times": {"this_property": ["The learned potential PET-OMat, first guess at the structure, which DFT may not use (72 atoms): 16 s on 4 vCPUs (Intel Xeon).", "The learned potential PET-OMat, screening and relaxations of candidate slabs, 6 runs: from 7 s (at most 96 atoms) to 14 min (at most 200 atoms, 7 faces) on 16 vCPUs (AMD EPYC), summing to 30 min.", "r²SCAN relaxation in a fixed cell, 6 runs (spin-polarised, cell with vacuum): from 2.4 min (144 atoms, 2 k-points, 9 steps) to 13 min (216 atoms, 6 k-points, 7 steps) on 16 vCPUs, summing to 44 min.", "r²SCAN single point, 12 runs (spin-polarised): from 18 s (72 atoms, 16 k-points) to 8.7 min (216 atoms, 6 k-points, cell with vacuum) on 16 vCPUs, summing to 35 min.", "r²SCAN single point with band energies, 4 runs (spin-polarised): from 13 s (72 atoms, 12 k-points, bands at 1 k-point) to 14 min (216 atoms, 6 k-points, bands at 14 k-points, cell with vacuum) on 16 vCPUs, summing to 26 min.", "HSE06 single point with band energies (72 atoms, 8 k-points, bands at 3 k-points, spin-polarised): 2.4 min on 32 vCPUs (AMD EPYC).", "HSE06 single point, 3 runs (144 atoms, spin-polarised, cell with vacuum): from 9.7 min (2 k-points) to 29 min (4 k-points) on 16 vCPUs (Intel Xeon), summing to 60 min.", "Together these used 53 vCPU-hours.", "These runs were for 3 cuts of its faces together."]}}